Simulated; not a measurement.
{"formula": "YMg6Ti", "space_group": "P4/mmm", "property": "altermagnetism and spin splitting", "method": {"name": "r²SCAN", "program": "dft", "known_error": "Its classing of a given order agreed with a second analysis for all 137 antiferromagnets in our tests, so it is as sure as the calculated order and structure."}, "notes": ["These values belong to the calculated collinear order, which may well not be the real one, and another order would have others.", "The remaining notes are on the crystal's structure and ground state.", "r²SCAN can give a metal moments that are too large, or that the real one lacks, and can choose the wrong order."], "values": {"is_altermagnet": false, "largest_spin_moment_within_a_sphere_μB": 1.84}, "structure": {"cell": {"a": 6.486, "c": 4.365}, "sites": [["Y", "1a", 0, 0, 0], ["Mg", "2f", 0, 0.5, 0], ["Mg", "4k", 0.2613, 0.2613, 0.5], ["Ti", "1c", 0.5, 0.5, 0]], "relaxed_in": "r²SCAN", "starting_structure": "a calculated one from the Alexandria database"}, "ground_state": {"method": "r²SCAN", "program": "dft", "energy_above_hull_meV_per_atom": 52, "magnetic_order": "antiferromagnetic"}, "notes_on_the_results": {"notes": ["In the calculated order, spins are opposed in all of the Ti–Ti pairs at 4.36 Å. The real crystal's pattern can be another.", "It isn't an altermagnet, since a translation takes one spin's atoms to the other's, which makes the two spins' bands the same at every k-point. None of the orders that were searched is one."]}}